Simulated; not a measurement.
{"formula": "Ag2F5", "space_group": "P-1", "property": "a calculation that gave no result", "of": {"calculation": "a fit to the energies of spin orders", "settings": {"transition": "Curie"}}, "method": {"name": "a fit to the energies of spin orders, for the crystal as relaxed in r²SCAN", "program": "The DFT code for the ground state"}, "notes": ["Those differ slightly, which adds to the error of any difference between the runs, and can by itself fail a check.", "The remaining notes are on the crystal's structure and ground state.", "r²SCAN can choose the wrong magnetic order, or give one to a crystal that really has none."], "caution": "The crystal's structure or ground state is in some doubt; see the notes after the results.", "structure": {"cell": {"a": 4.923, "b": 7.373, "c": 11.178, "alpha": 88.72, "beta": 90.75, "gamma": 105.72}, "sites": [["Ag", "1a", 0, 0, 0], ["Ag", "1b", 0, 0, 0.5], ["Ag", "1c", 0, 0.5, 0], ["Ag", "1g", 0, 0.5, 0.5], ["Ag", "2i", 0.455, 0.2876, 0.2672], ["Ag", "2i", 0.4561, 0.7786, 0.2517], ["F", "2i", 0.0151, 0.6594, 0.6355], ["F", "2i", 0.069, 0.7766, 0.9234], ["F", "2i", 0.1164, 0.6256, 0.1599], ["F", "2i", 0.1639, 0.7304, 0.4079], ["F", "2i", 0.2103, 0.0551, 0.6595], ["F", "2i", 0.3092, 0.1677, 0.9133], ["F", "2i", 0.3439, 0.0497, 0.1845], ["F", "2i", 0.3878, 0.1457, 0.4191], ["F", "2i", 0.4414, 0.4749, 0.6483], ["F", "2i", 0.47, 0.5724, 0.8803]], "relaxed_in": "r²SCAN", "starting_structure": "a measured one from the Crystallography Open Database"}, "ground_state": {"method": "r²SCAN", "program": "dft", "energy_above_hull_meV_per_atom": 0, "magnetic_order": "ferrimagnetic"}, "notes_on_the_results": {"notes": ["The calculation in r²SCAN gave no ordering temperature. The couplings were to be fitted to the energies of collinear orders. 14 runs were made, in cells of up to 56 atoms, of which 10 are left out, for moments that changed their sizes or directions. The k-meshes have 24 to 48 points. That leaves too few to fix the couplings, so there are no values. Spins that turn over or change size with their order don't follow a Heisenberg model.", "The remaining notes are on the crystal's structure and ground state.", "Its opposed Ag moments are equal, as in an antiferromagnet, and it counts as ferrimagnetic only because no symmetry relates their sites.", "Against the structure on which the magnetic orders were first compared, the lowest one's relaxation strains the crystal by up to 1.1% and shifts atoms by up to 0.15 Å.", "Without a U, the gap in r²SCAN of a compound with moments on an open d shell can be several times too narrow."]}, "run_times": {"this_calculation": ["r²SCAN single point, 4 runs (spin-polarised): from 20 s (28 atoms, 48 k-points) to 87 s (56 atoms, 32 k-points) on 16 vCPUs (AMD EPYC), summing to 3.3 min.", "r²SCAN single point, 14 runs (spin-polarised): from 51 s (28 atoms, 48 k-points) to 6.4 min (56 atoms, 32 k-points) on 16 vCPUs (AMD EPYC), summing to 34 min.", "Together these used 10 vCPU-hours."]}}